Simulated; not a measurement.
{"formula": "Sr2Sc2Bi2S", "space_group": "I4/mmm", "property": "electric field gradients and quadrupole couplings", "method": {"name": "r²SCAN+rVV10", "program": "dft", "known_error": "In our tests on 74 crystals, none a known magnet or with a U, 83 quadrupole couplings lay typically 10% from the measured ones, but small ones can be far off, and in four salts with nearly degenerate d orbitals Fe's Mössbauer splittings were mostly 1.6 to 3 times too large."}, "notes": ["The gradients are for atoms at rest. Vzz is the tensor's principal value of largest size. A coupling is the size of eQVzz/h, for the isotope's tabulated quadrupole moment Q (Stone, IAEA, INDC(NDS)-0833, 2021, and for Bi arXiv:2503.19488). The gradients are calculated with harder PAW data than usual, which can change the gradients at elements other than Bi by about a tenth.", "Spin–orbit coupling is left out, which can move the gradients at and beside Bi. In our tests it moved some heavy elements' by next to nothing, and Bi's in Bi₂Se₃ by over half.", "The gradients are those of the magnetic state, whose order, uneven filling of the orbitals or slight distortion can give a site a gradient or an asymmetry that the structure's symmetry forbids. Where it makes a site's atoms differ, the largest is given. An NQR line leaves out the hyperfine field of that order, which would split it."], "caution": "Some of these results are doubtful; see the notes after them.", "structure": {"cell": {"a": 4.893, "c": 17.079}, "sites": [["Sr", "4e", 0, 0, 0.1718], ["Sc", "4c", 0, 0.5, 0], ["Bi", "4e", 0, 0, 0.3745], ["S", "2a", 0, 0, 0]], "relaxed_in": "r²SCAN+rVV10", "starting_structure": "a calculated one from the Alexandria database"}, "values": {"sites": {"Sr": {"Vzz_1e21_V_per_m2": -3.69, "asymmetry": 0.0, "isotope": "87Sr", "quadrupole_coupling_size_MHz": 27.2, "highest_NQR_line_MHz": 4.54}, "Sc": {"Vzz_1e21_V_per_m2": -6.07, "asymmetry": 0.4, "isotope": "45Sc", "quadrupole_coupling_size_MHz": 32.3, "highest_NQR_line_MHz": 6.8}, "Bi": {"Vzz_1e21_V_per_m2": -2.56, "asymmetry": 0.0, "Vzz_axis": "along c (towards a neighbouring Sr)", "isotope": "209Bi", "quadrupole_coupling_size_MHz": 26.1, "highest_NQR_line_MHz": 4.35}, "S": {"Vzz_1e21_V_per_m2": 1.98, "asymmetry": 0.0, "isotope": "33S", "quadrupole_coupling_size_MHz": 3.32, "highest_NQR_line_MHz": 1.66}}}, "ground_state": {"method": "r²SCAN+rVV10", "program": "dft", "energy_above_hull_meV_per_atom": 46, "magnetic_order": "ferromagnetic"}, "notes_on_the_results": {"notes": ["By Löwdin's projections, Bi's p orbital along the axis of Vzz holds 1.36 electrons, and the two across it 1.34 each on average. These counts move charge from anions to cations, so they compare only between sites with like neighbours, and to about 0.03 electron. In our tests an imbalance of under 0.2 electron followed the gradient poorly.", "At Sr, Sc and S, a coarser mesh of k-points may change the gradient by up to a quarter, or by 0.04 × 10²¹ V/m² where it is small.", "The remaining notes are on the crystal's structure and ground state.", "DFT often gives a metal weak moments that the real one lacks, so this one's may not be real."]}, "run_times": {"this_property": ["r²SCAN+rVV10 single point with electric field gradients, 2 runs (7 atoms, spin-polarised, 800 eV cutoff): 58 s (972 k-points) and 98 s (1,944 k-points) on 16 vCPUs (AMD EPYC).", "r²SCAN+rVV10 single point (7 atoms, 392 k-points, spin-polarised): 72 s on 4 vCPUs (AMD EPYC).", "Together these used 46 vCPU-minutes."]}}